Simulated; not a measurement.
{"formula": "Mg3IrPd2In3", "space_group": "P-62m", "property": "relaxed structure and formation energy", "method": {"name": "r²SCAN", "program": "dft", "known_error": "On alloys and other crystals with few anions or none in our tests, it missed measured formation enthalpies by 0.05 eV per atom and volumes by 1.5% on average. Its competing phases and elements may have used any of our builds. Put on one zero, their energies agreed within 0.13 meV per atom in nine of ten, but about one magnetic run in fifty ended in another state."}, "notes": ["A learned potential took the relaxation's first steps, and DFT finished it. No distortion of lower symmetry was looked for, except any that an order of spins or orbitals brings, so the crystal may be unstable against one.", "The values with spin–orbit coupling rest on a further run, with no atom moved. All the others leave it out.", "The hull is built from a list of measured and predicted phases of these elements, in the same method. Most of those were relaxed by a learned potential and then loosely by DFT, which in a few left the potential's cell as it was.", "In our tests the cohesive energies of 22 transition metals missed by 0.4 eV per atom on average, and a compound carries its elements' errors in proportion.", "The states at the Fermi level are averaged over about 0.1 eV.", "Our list of phases has no other structure of this formula, so none was compared."], "structure": {"cell": {"a": 7.658, "c": 3.276}, "sites": [["Mg", "3f", 0.383, 0, 0], ["Ir", "1a", 0, 0, 0], ["Pd", "2d", "1/3", "2/3", 0.5], ["In", "3g", 0.7147, 0, 0.5]], "relaxed_in": "r²SCAN", "before_relaxation": {"source": "a calculated one from the Alexandria database", "space_group": "P-62m", "cell": {"a": 7.734, "c": 3.287}, "sites": [["Mg", "3f", 0.3822, 0, 0], ["Ir", "1a", 0, 0, 0], ["Pd", "2d", "1/3", "2/3", 0.5], ["In", "3g", 0.7138, 0, 0.5]]}}, "values": {"formation_energy_eV_per_atom": -0.454, "energy_above_hull_meV_per_atom": 57, "cohesive_energy_eV_per_atom": 3.53, "band_gap_eV": 0.0, "states_at_fermi_level_per_eV_per_atom": 0.34, "unenhanced_sommerfeld_coefficient_mJ_per_K2_per_mol_of_atoms": 0.81, "density_g_per_cm3": 8.21, "volume_Å3_per_atom": 18.49, "magnetic_order": "none", "formation_energy_with_spin_orbit_eV_per_atom": -0.449, "band_gap_with_spin_orbit_eV": 0.0, "states_at_fermi_level_with_spin_orbit_per_eV_per_atom": 0.34, "dimensions_of_bonding": 3, "is_polar": false, "nearest_neighbours_Å": {"Ir–In": 2.73, "Pd–In": 2.76, "Mg–Pd": 2.89}, "neighbours": {"Mg": "4 Pd at 2.89 Å, 1 Ir at 2.93 Å, 6 In (2 at 3.02 and 4 at 3.11 Å) and 2 Mg at 3.28 Å", "Ir": "6 In at 2.73 Å and 3 Mg at 2.93 Å", "Pd": "3 In at 2.76 Å, 6 Mg at 2.89 Å and 2 Pd at 3.28 Å", "In": "2 Ir at 2.73 Å, 2 Pd at 2.76 Å, 6 Mg (2 at 3.02 and 4 at 3.11 Å) and 2 In at 3.28 Å [anticuboctahedron]"}, "shortest_distances_of_other_pairs_Å": {"Ir–Ir": 3.28}, "lowest_mixture_of_other_formulas": [{"formula": "MgPd2In2", "space_group": "P-3m1", "share_of_atoms": 0.556, "formation_energy_eV_per_atom": -0.617, "structure_is_from": "Alexandria"}, {"formula": "Mg2IrIn", "space_group": "P6_3/mmc", "share_of_atoms": 0.444, "formation_energy_eV_per_atom": -0.379, "structure_is_from": "OQMD"}], "energy_above_that_mixture_meV_per_atom": 57}, "notes_on_the_results": {"notes": ["The formation energy is relative to hcp Mg, fcc Ir, fcc Pd (ferromagnetic in r²SCAN, unlike the real metal; the moments lower that metal by about 10 meV per Pd atom) and tetragonal In.", "No lower state came from starting with parallel or opposed spins."]}, "run_times": {"relaxation_and_ground_state": ["The learned potential PET-MAD, first guess at the structure, which DFT may not use (9 atoms): 10 s on 4 vCPUs (Intel Xeon).", "r²SCAN single point, 10 runs: from 8 s (9 atoms, 300 k-points, light settings) to 55 s (18 atoms, 150 k-points, spin-polarised, light settings) on 4 vCPUs (AMD EPYC), summing to 3.2 min.", "r²SCAN single point, 2 runs (18 atoms, spin-polarised, light settings): 27 s (216 k-points) and 35 s (198 k-points) on 16 vCPUs (AMD EPYC).", "r²SCAN relaxation (9 atoms, 300 k-points, 5 steps): 25 s on 4 vCPUs (AMD EPYC).", "r²SCAN single point with band energies (9 atoms, 300 k-points, bands at 144 k-points): 12 s on 16 vCPUs (AMD EPYC).", "r²SCAN single point with density of states (9 atoms, 144 k-points, 1,152-point k-mesh for the density of states): 18 s on 4 vCPUs (AMD EPYC).", "r²SCAN+SOC single point with density of states (9 atoms, 144 k-points, 1,152-point k-mesh for the density of states): 26 s on 16 vCPUs (AMD EPYC).", "Together these used 43 vCPU-minutes."]}}